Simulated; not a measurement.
{"formula": "LiTl2CdBr5", "space_group": "Cmc2_1", "property": "relaxed structure and formation energy", "method": {"name": "r²SCAN+rVV10", "program": "our DFT code"}, "notes": ["A learned potential took the relaxation's first steps, and DFT finished it. No distortion of lower symmetry was looked for, except any that an order of spins or orbitals brings, so the crystal may be unstable against one.", "The values with spin–orbit coupling rest on a further run, with no atom moved. All the others leave it out. In our tests on six compounds, our DFT code and VASP differed by 0.01 eV per atom on average in the coupling's effect on the formation energy.", "The hull is built from a list of measured and predicted phases of these elements, in the same method. Most of those were relaxed by a learned potential and then loosely by DFT, which in a few left the potential's cell as it was.", "Without spin–orbit coupling, which lowers free atoms of Tl, Pb, Bi and Po, the cohesive energy is too high.", "A label such as Tl1 counts that element's sites, in the structure's order.", "The formation energy is relative to bcc Li, hcp Tl, hcp Cd and solid Br₂.", "Our list of phases has no other structure of this formula, so none was compared.", "Without spin–orbit coupling, the gap in r²SCAN+rVV10 of a halide of Tl or Pb is typically about 10% too narrow."], "structure": {"cell": {"a": 4.197, "b": 18.749, "c": 13.502}, "sites": [["Li", "4a", 0, 0.0577, 0], ["Tl", "4a", 0, 0.3707, 0.1313], ["Tl", "4a", 0, 0.3934, 0.7594], ["Cd", "4a", 0, 0.2926, 0.4228], ["Br", "4a", 0, 0.0034, 0.6599], ["Br", "4a", 0, 0.148, 0.4411], ["Br", "4a", 0, 0.1901, 0.0637], ["Br", "4a", 0, 0.2157, 0.7856], ["Br", "4a", 0, 0.4411, 0.3995]], "relaxed_in": "r²SCAN+rVV10", "before_relaxation": {"source": "a calculated one from the Alexandria database", "space_group": "Cmc2_1", "cell": {"a": 4.27, "b": 19.123, "c": 14.145}, "sites": [["Li", "4a", 0, 0.0637, 0], ["Tl", "4a", 0, 0.372, 0.1273], ["Tl", "4a", 0, 0.3988, 0.7679], ["Cd", "4a", 0, 0.2908, 0.4165], ["Br", "4a", 0, 0.0004, 0.6535], ["Br", "4a", 0, 0.1475, 0.44], ["Br", "4a", 0, 0.1937, 0.052], ["Br", "4a", 0, 0.2182, 0.7828], ["Br", "4a", 0, 0.4384, 0.4016]]}}, "values": {"formation_energy_eV_per_atom": -1.155, "energy_above_hull_meV_per_atom": 18, "cohesive_energy_eV_per_atom": 2.83, "band_gap_eV": 2.72, "gap_is_direct": false, "least_direct_gap_eV": 2.75, "density_g_per_cm3": 5.8, "volume_Å3_per_atom": 29.52, "magnetic_order": "none", "formation_energy_with_spin_orbit_eV_per_atom": -1.114, "band_gap_with_spin_orbit_eV": 2.63, "least_direct_gap_with_spin_orbit_eV": 2.65, "dimensions_of_bonding": 3, "is_polar": true, "nearest_neighbours_Å": {"Li–Br": 2.44, "Cd–Br": 2.72, "Tl–Br": 3.18}, "neighbours": {"Li": "4 Br (1 at 2.44, 2 at 2.50 and 1 at 2.63 Å) [LiBr₄, with angles of 99, 100, 114 and 119°]", "Tl1": "7 Br at 3.18 to 3.51 Å [1 more Br at 3.85 Å]", "Tl2": "8 Br at 3.23 to 3.72 Å", "Cd": "6 Br (1 at 2.72, 3 at 2.80 and 2 at 2.85 Å) [CdBr₆ octahedron, angles 84 to 97°]", "Br1": "1 Li at 2.44 Å and 4 Tl (2 at 3.18 and 2 at 3.23 Å)", "Br2": "1 Cd at 2.72 Å and 4 Tl (2 at 3.32 and 2 at 3.34 Å)", "Br3": "1 Li at 2.63 Å, 2 Cd at 2.85 Å and 3 Tl (1 at 3.51 and 2 at 3.72 Å)", "Br4": "2 Cd at 2.80 Å (97° apart) and 3 Tl (1 at 3.35 and 2 at 3.37 Å)", "Br5": "2 Li at 2.50 Å (114° apart), 1 Cd at 2.80 Å and 1 Tl at 3.63 Å"}, "shortest_distances_of_other_pairs_Å": {"Li–Cd": 3.66}, "lowest_mixture_of_other_formulas": [{"formula": "Tl4CdBr6", "space_group": "P4/mnc", "share_of_atoms": 0.407, "formation_energy_eV_per_atom": -0.993, "structure_is_by_analogy": true}, {"formula": "TlCdBr3", "space_group": "Pnma", "share_of_atoms": 0.37, "formation_energy_eV_per_atom": -1.033, "structure_is_from": "the Materials Project"}, {"formula": "LiBr", "space_group": "Fm-3m", "share_of_atoms": 0.222, "formation_energy_eV_per_atom": -1.736, "structure_is_from": "the Materials Project"}], "energy_above_that_mixture_meV_per_atom": 18}, "notes_on_the_results": {"notes": ["Through its 4 Br, Li shares edges with 2 Tl and 2 Cd, and corners with 2 Li (Li–Br–Li 114°) and 5 Tl. Through its 7 Br, Tl1 shares faces with 2 Tl, edges with 4 Tl and 3 Cd, and corners with 3 Li, 4 Tl and 2 Cd. Through its 8 Br, Tl2 shares faces with 2 Tl, edges with 2 Li, 4 Tl and 3 Cd, and corners with 2 Li, 4 Tl and 3 Cd. Through its 6 Br, Cd shares edges with 2 Li, 6 Tl and 2 Cd, and corners with 5 Tl.", "No moments survive from a start with parallel spins.", "The band gap is indirect, from the zone-boundary point k = (0, 1, 0) to a point near k = (0, 0.23, 0). At their nearest, the two edges' k-points lie 0.26 Å⁻¹ apart. The least direct gap lies at a point near k = (0, 0.23, 0). Here k is in the reciprocal axes of the conventional cell."], "on_the_method": {"known_error": "On compounds with a large volume per atom in our tests, it missed measured formation enthalpies by 0.06 eV per atom and volumes by 1.7% on average. Its competing phases and elements may have used any of our builds. Put on one zero, their energies agreed within 0.13 meV per atom in nine of ten, but about one magnetic run in fifty ended in another state."}}, "run_times": {"relaxation_and_ground_state": ["The learned potential PET-MAD, first guess at the structure, which DFT may not use (18 atoms): 9 s on 4 vCPUs (AMD EPYC).", "Our DFT code, r²SCAN+rVV10 single point, 2 runs (18 atoms, 20 k-points): 24 s and 55 s (spin-polarised) on 4 vCPUs (Intel Xeon).", "Our DFT code, r²SCAN+rVV10 relaxation, 2 runs (18 atoms): 15 s (80 k-points, 2 steps) and 21 s (20 k-points, 8 steps) on 16 vCPUs (Intel Xeon).", "Our DFT code, r²SCAN+rVV10 single point with band energies (18 atoms, 20 k-points, bands at 54 k-points): 24 s on 16 vCPUs (Intel Xeon).", "Our DFT code, r²SCAN+rVV10 single point with band energies, 2 runs (18 atoms, 20 k-points, bands at 10 k-points): 27 to 30 s each on 4 vCPUs (Intel Xeon).", "Our DFT code, r²SCAN+rVV10+SOC single point with band energies (18 atoms, 20 k-points, bands at 12 k-points): 13 s on 16 vCPUs (AMD EPYC).", "Together these used 29 vCPU-minutes."]}}